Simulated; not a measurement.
{"formula": "Sr2OsN4", "space_group": "P2_1/m", "property": "relaxed structure and formation energy", "method": {"name": "r²SCAN", "program": "dft", "known_error": "On compounds other than oxides and halides in our tests, it missed measured formation enthalpies by 0.06 eV per atom and volumes by 1.6% on average. Its competing phases and elements may have used any of our builds. Put on one zero, their energies agreed within 0.13 meV per atom in nine of ten, but about one magnetic run in fifty ended in another state."}, "notes": ["A learned potential took the relaxation's first steps, and DFT finished it. No distortion of lower symmetry was looked for, except any that an order of spins or orbitals brings, so the crystal may be unstable against one.", "The values with spin–orbit coupling rest on a further run, with no atom moved. All the others leave it out.", "The hull is built from a list of measured and predicted phases of these elements, in the same method. Most of those were relaxed by a learned potential and then loosely by DFT, which in a few left the potential's cell as it was.", "In our tests the cohesive energies of 22 transition metals missed by 0.4 eV per atom on average, and a compound carries its elements' errors in proportion.", "A label such as Sr1 counts that element's sites, in the structure's order.", "The formation energy is relative to fcc Sr (ferromagnetic in r²SCAN, unlike the real metal; the moments lower that metal by about 8 meV per Sr atom), hcp Os and N₂ molecules.", "Our list of phases has no other structure of this formula, so none was compared.", "The gap in r²SCAN is typically 20 to 30% too narrow, by our tests."], "structure": {"cell": {"a": 5.971, "b": 5.899, "c": 7.244, "beta": 108.7}, "sites": [["Sr", "2e", 0.2013, 0.25, 0.0312], ["Sr", "2e", 0.2917, 0.25, 0.5673], ["Os", "2e", 0.7636, 0.25, 0.2058], ["N", "2e", 0.562, 0.25, 0.3423], ["N", "2e", 0.6033, 0.25, 0.9525], ["N", "4f", 0.0453, 0.51, 0.7367]], "relaxed_in": "r²SCAN", "before_relaxation": {"source": "a calculated one from the Alexandria database", "space_group": "P2_1/m", "cell": {"a": 6.032, "b": 5.983, "c": 7.276, "beta": 108.28}, "sites": [["Sr", "2e", 0.2009, 0.25, 0.0317], ["Sr", "2e", 0.2852, 0.25, 0.5657], ["Os", "2e", 0.7588, 0.25, 0.204], ["N", "2e", 0.5576, 0.25, 0.3428], ["N", "2e", 0.5974, 0.25, 0.9505], ["N", "4f", 0.0494, 0.5104, 0.7394]]}}, "values": {"formation_energy_eV_per_atom": -0.622, "energy_above_hull_meV_per_atom": 0, "cohesive_energy_eV_per_atom": 5.03, "band_gap_eV": 2.07, "gap_is_direct": false, "least_direct_gap_eV": 2.11, "density_g_per_cm3": 5.79, "volume_Å3_per_atom": 17.26, "magnetic_order": "none", "formation_energy_with_spin_orbit_eV_per_atom": -0.62, "band_gap_with_spin_orbit_eV": 2.07, "least_direct_gap_with_spin_orbit_eV": 2.11, "dimensions_of_bonding": 3, "is_polar": false, "nearest_neighbours_Å": {"Os–N": 1.78, "Sr–N": 2.55}, "neighbours": {"Sr1": "8 N at 2.55 to 3.16 Å [1 more N at 3.43 Å]", "Sr2": "8 N at 2.64 to 3.09 Å", "Os": "4 N (3 at 1.78 and 1 at 1.79 Å) [OsN₄ tetrahedron, angles 105 to 111°]", "N1": "1 Os at 1.79 Å and 4 Sr (1 at 2.57, 1 at 2.64 and 2 at 3.09 Å)", "N2": "1 Os at 1.78 Å and 4 Sr (1 at 2.64, 1 at 2.81 and 2 at 3.16 Å)", "N3": "1 Os at 1.78 Å and 4 Sr at 2.55 to 2.93 Å"}, "shortest_distances_of_other_pairs_Å": {"Sr–Os": 3.19, "Sr–Sr": 3.57}, "lowest_mixture_of_other_formulas": [{"formula": "SrN2", "space_group": "I4/mmm", "share_of_atoms": 0.857, "formation_energy_eV_per_atom": -0.654, "structure_is_from": "the Materials Project"}, {"formula": "Os", "share_of_atoms": 0.143}], "energy_above_that_mixture_meV_per_atom": -61}, "notes_on_the_results": {"notes": ["Through its 8 N, Sr1 shares faces with 2 Sr, edges with 6 Sr and 4 Os, and corners with 6 Sr. Through its 8 N, Sr2 shares faces with 2 Sr, edges with 6 Sr and 3 Os, and corners with 6 Sr and 2 Os. Through its 4 N, Os shares edges with 7 Sr, and corners with 2 Sr.", "No moments survive from a start with parallel spins.", "The band gap is indirect, from a point near k = (0.56, 0, −0.37) to Γ. The least direct gap lies at Γ. Here k is in the reciprocal axes of the conventional cell."]}, "run_times": {"relaxation_and_ground_state": ["The learned potential PET-MAD, first guess at the structure, which DFT may not use (14 atoms): 9 s on 4 vCPUs (AMD EPYC).", "r²SCAN single point, 3 runs (14 atoms): from 10 s (40 k-points, spin-polarised) to 13 s (160 k-points) on 4 vCPUs (Intel Xeon), summing to 34 s.", "r²SCAN relaxation (14 atoms, 40 k-points, 7 steps): 11 s on 4 vCPUs (Intel Xeon).", "r²SCAN single point with band energies (14 atoms, 40 k-points, bands at 113 k-points): 4 s on 16 vCPUs (AMD EPYC).", "r²SCAN single point with band energies (14 atoms, 40 k-points, bands at 22 k-points): 20 s on 4 vCPUs (Intel Xeon).", "r²SCAN+SOC single point with band energies (14 atoms, 24 k-points, bands at 13 k-points): 7 s on 16 vCPUs (Intel Xeon).", "Together these used 7.9 vCPU-minutes."]}}